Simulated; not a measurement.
{"formula": "Si2(CN2)N2", "space_group": "Aea2", "property": "point defect", "of": {"defect": "P on Si's site"}, "method": {"name": "HSE06 supercell at one k-point, with the atoms relaxed from where r²SCAN left them after a search in PBEsol, and corrected for its size, with r²SCAN's changes of energy in a larger supercell of 168 atoms", "program": "VASP 6.6.1, with our DFT code for the band gap and the permittivities, and pydefect 0.10.1 for the correction", "known_error": "Twenty donors' levels were 0.13 eV from measured ones on average, but the eight deeper than 0.1 eV were 0.3 off and the worst 1.2; those tests had no larger supercell and no relaxation in the hybrid."}, "notes": ["Charges from +1 to −1 were calculated, in a supercell of 84 atoms whose images lie 10.9 Å apart. There, at one mean-value k-point, away from Γ, VASP relaxed 14 defect structures with PBEsol, and then, with r²SCAN, the best at each charge that the defect held. A relaxation stops, often at its first step in the second functional, once it is predicted to gain under 4 meV more in the first or 8 meV in the second, and that gain is counted. One that runs out of steps may have up to 50 meV left. The size correction (after Kumagai and Oba) uses a static permittivity of 4.9 to 8.8 by axis.", "Only the nearest neighbours are listed, so longer bonds may be left out.", "The remaining notes are on the crystal's structure and ground state.", "The gap in r²SCAN is typically 20 to 30% too narrow, by our tests."], "caution": "Some of these results are doubtful; see the notes after them.", "values": {"host_band_gap_eV": 5.79, "stable_charges": [1, -1], "transition_levels": [{"charges": "+1/-1", "above_valence_band_eV": 3.82, "below_conduction_band_eV": 1.97}]}, "structure": {"cell": {"a": 5.469, "b": 13.925, "c": 4.85}, "sites": [["Si", "8b", 0.0971, 0.2023, 0], ["C", "4a", 0, 0, 0.0489], ["N", "8b", 0.0286, 0.0856, 0.0551], ["N", "8b", 0.1257, 0.2281, 0.6543]], "relaxed_in": "r²SCAN", "starting_structure": "a calculated one from the Materials Project"}, "ground_state": {"method": "r²SCAN", "program": "our DFT code", "energy_above_hull_meV_per_atom": 85, "magnetic_order": "none"}, "notes_on_the_results": {"notes": ["VASP then relaxed the perfect cell and three of the defect's structures in HSE06, on the same lattice. The perfect cell's atoms moved by up to 0.02 Å, which gained 0.03 eV, and the defect's structures were given the same moves beforehand. The valence-band top is the perfect cell's highest level, moved by r²SCAN's step from its k-point to the true top. The gap of 5.79 eV is HSE06's by our DFT code on r²SCAN's structure, plus the 0.02 eV by which relaxing widened it at the cell's k-point.", "With r²SCAN, VASP also relaxed the states that are stable or nearly so in a larger supercell, of 168 atoms whose images lie 13.9 Å apart, and corrected them likewise. That changed their energies by +0.04 eV at +1, +0.01 eV at 0 and +0.03 eV at −1. HSE06 wasn't run in that cell, and its energies at those charges are given the same changes.", "As the Fermi level rises through the gap, the defect's charge goes from +1 to −1. (+1/−1) lies 3.82 eV above the valence-band top and 1.97 eV below the conduction-band bottom. It takes more than one electron at once (negative U), and there the charge 0 lies 0.72 eV higher.", "Counting from the valence-band top, the study from r²SCAN's energies, in HSE06's gap of 5.77 eV on r²SCAN's structure, has (+1/−1) at 3.74 eV.", "At a charge of +1, it has 4 N at 1.60 to 1.64 Å, where Si had 4 N at 1.69 to 1.73 Å. At a charge of −1, it has 3 N at 1.73 Å, where Si had 4 N at 1.69 to 1.73 Å, and lies 0.5 Å off the site, and one N atom has moved 1.2 Å off its site.", "The defect's own relaxation in HSE06 gained 0.03 eV at +1, 0.03 eV at 0 and 0.02 eV at −1.", "HSE06 often makes so wide a gap too narrow, by a few tenths of an eV or, in the widest, by over 2 eV, so levels may lie further from one edge or both than is given, and one just inside the true gap may be missed."]}, "run_times": {"this_property": ["Our DFT code, r²SCAN single point (14 atoms, 75 k-points): 8 s on 4 vCPUs (AMD EPYC).", "Our DFT code, HSE06 single point with band energies (14 atoms, 36 k-points, bands at 5 k-points): 26 s on 16 vCPUs (AMD EPYC).", "Our DFT code, r²SCAN single point with band energies (14 atoms, 144 k-points, bands at 4 k-points): 12 s on 4 vCPUs (AMD EPYC).", "Our DFT code, r²SCAN DFPT Γ-point phonons, permittivity and Born charges with their ground state (14 atoms, 75 k-points, 75-point k-mesh for the density and further k-points of its own for the field's response): 12 s on 16 vCPUs (AMD EPYC).", "pydefect, finite-size charge corrections, 17 runs: 1 to 3 s each on 4 vCPUs, summing to 35 s.", "Its runs, timed or not, include those on the perfect crystal, and the semilocal search for the defect's structures."]}}